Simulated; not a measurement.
{"formula": "Cs2AgVS4", "space_group": "Fddd", "property": "relaxed structure and ground state", "method": {"name": "PBE+U (U = 2.4 eV on V)", "program": "dft", "in_general": "The crystal is relaxed with density functional theory in a plane-wave PAW code, using PBE+U, with spin. That is PBE, a GGA functional, with Dudarev's U of 2.4 eV on V, 2.8 eV on Cr, 3.9 eV on Mn, 3.5 eV on Fe, 3.32 eV on Co, 6.2 eV on Ni, 4.38 eV on Mo and 6.2 eV on W. DFT starts from a learned potential's guess (PET-MAD or PET-OMat) where that lies near the starting structure, and from the starting structure too where the guess goes far. A few collinear magnetic orders are tried wherever a moment survives, and the relaxation keeps the starting symmetry unless such an order, or an order of the orbitals, lowers it. All this is at 0 K, for perfectly ordered crystals, without zero-point energy, spin–orbit coupling or long-range dispersion forces. Each U acts on the metal's d orbitals, made orthogonal to its neighbours' orbitals. The values are those that Wang et al. use (2021, Sci. Rep. 11, 15496), but we refitted V's, Cr's and Fe's to measured enthalpies, since theirs act on other orbitals and are too strong on these. With a U the d electrons can settle in several states, so the DFT code searches for the lowest within the cell. Where its orbitals have less symmetry than the crystal, the atoms are free to follow."}, "values": {"volume_Å3_per_atom": 32.86, "density_g_per_cm3": 3.49, "band_gap_eV": 1.55, "least_direct_gap_eV": 1.69, "magnetic_order": "none"}, "structure": {"origin_choice": 2, "cell": {"a": 5.888, "b": 14.369, "c": 24.86}, "sites": [["Cs", "16g", 0.125, 0.125, 0.4469], ["Ag", "8a", 0.125, 0.125, 0.125], ["V", "8b", 0.125, 0.125, 0.625], ["S", "32h", 0.0784, 0.2843, 0.9266]], "relaxed_in": "PBE+U (U = 2.4 eV on V)", "starting_structure": "a measured one from the Crystallography Open Database", "before_relaxation": {"space_group": "Fddd", "origin_choice": 2, "cell": {"a": 5.846, "b": 13.943, "c": 24.241}, "sites": [["Cs", "16g", 0.125, 0.125, 0.446], ["Ag", "8a", 0.125, 0.125, 0.125], ["V", "8b", 0.125, 0.125, 0.625], ["S", "32h", 0.0788, 0.2821, 0.9278]]}}, "measured": ["Measured at an unlisted temperature: a = 5.846 Å, b = 13.943 Å and c = 24.241 Å (Tillinski et al., Zeitschrift für anorganische und allgemeine Chemie, 1998; COD 1509287). The relaxed volume is 6.5% larger. In the measured cell, the relaxed fractional coordinates put every atom within 0.05 Å of its measured place."], "notes_on_the_results": {"notes": ["Relaxed Cs₂AgVS₄: space group Fddd, 16 atoms in the primitive cell, 32.86 Å³ per atom, 3.49 g/cm³", "Neighbours: Cs has 8 S at 3.55 to 3.98 Å. Ag has 4 S at 2.53 Å and 2 V at 2.94 Å [AgS₄ tetrahedron, angles 93 to 119°]. V has 4 S at 2.19 Å and 2 Ag at 2.94 Å [VS₄ tetrahedron, angles 107 to 114°]. S has 1 V at 2.19 Å, 1 Ag at 2.53 Å (V–S–Ag 77°) and 4 Cs at 3.55 to 3.98 Å.", "Formation energy: not given, since in PBE+U it is measured from an energy of V fitted to oxides and halides, which may not hold here. In our tests in r²SCAN+U such fitted energies put FeS₂, MoS₂, VN, WC and NiAl 0.3 to 0.6 eV per atom above their measured enthalpies.", "Energy above competing phases: not given, for the same reason.", "Magnetism: no moments survive from a start with parallel spins.", "Occupations of the d shells' natural orbitals, out of 1 for each spin, with U = 2.4 eV on V: V, 0.45, 0.43, 0.42, 0.29, 0.28 in both spins.", "Band gap (PBE+U): 1.55 eV, indirect, from a point near k = (0.51, 0, 0.05) to Γ. The least direct gap is 1.69 eV, at a point near k = (0.49, 0, 0.05). Here k is in the reciprocal axes of the conventional cell."], "on_the_method": {"caveats": ["Formation energy: not given, since in PBE+U it is measured from an energy of V fitted to oxides and halides, which may not hold here. In our tests in r²SCAN+U such fitted energies put FeS₂, MoS₂, VN, WC and NiAl 0.3 to 0.6 eV per atom above their measured enthalpies."]}}, "run_times": {"this_calculation": ["PBE+U single point, 2 runs (16 atoms): 13 s (20 k-points, spin-polarised) and 28 s (80 k-points) on 4 vCPUs (AMD EPYC).", "PBE+U relaxation (16 atoms, 20 k-points, 6 steps): 18 s on 4 vCPUs (AMD EPYC).", "PBE+U single point with band energies, 3 runs (16 atoms, 80 k-points): from 12 s (bands at 29 k-points) to 15 s (bands at 46 k-points) on 16 vCPUs, summing to 41 s.", "Together these used 15 vCPU-minutes."]}}